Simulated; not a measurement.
{"formula": "Cs2Pt3O8", "space_group": "C2/m", "property": "relaxed structure and formation energy", "method": {"name": "r²SCAN", "program": "our DFT code", "known_error": "On oxides and halides in our tests, it missed measured formation enthalpies by 0.07 eV per atom and volumes by 1% on average. Its competing phases and elements may have used any of our builds. Put on one zero, their energies agreed within 0.13 meV per atom in nine of ten, but about one magnetic run in fifty ended in another state."}, "notes": ["A learned potential took the relaxation's first steps, and DFT finished it. No distortion of lower symmetry was looked for, except any that an order of spins or orbitals brings, so the crystal may be unstable against one.", "The values with spin–orbit coupling rest on a further run, with no atom moved and the spins started along c. All the others leave it out. In our tests on six compounds, our DFT code and VASP differed by 0.01 eV per atom on average in the coupling's effect on the formation energy.", "The hull is built from a list of measured and predicted phases of these elements, in the same method. Most of those were relaxed by a learned potential and then loosely by DFT, which in a few left the potential's cell as it was.", "In our tests the cohesive energies of 22 transition metals missed by 0.4 eV per atom on average, and a compound carries its elements' errors in proportion.", "A label such as Pt1 counts that element's sites, in the structure's order.", "The formation energy is relative to bcc Cs, fcc Pt and O₂ molecules.", "Our list of phases has no other structure of this formula, so none was compared.", "Without a U, r²SCAN can turn an insulating oxide or halide with moments into a metal.", "r²SCAN can give a metal moments that are too large, or that the real one lacks, and can choose the wrong order."], "caution": "Some of these results are doubtful; see the notes after them.", "values": {"formation_energy_eV_per_atom": -0.885, "energy_above_hull_meV_per_atom": 0, "cohesive_energy_eV_per_atom": 4.05, "band_gap_eV": 0.0, "states_at_fermi_level_per_eV_per_atom": 0.1, "unenhanced_sommerfeld_coefficient_mJ_per_K2_per_mol_of_atoms": 0.23, "density_g_per_cm3": 7.24, "volume_Å3_per_atom": 17.27, "magnetic_order": "antiferromagnetic", "kind_of_order_is_decided_in_this_method": false, "net_moment_μB_per_formula_unit": 0.0, "formation_energy_with_spin_orbit_eV_per_atom": -0.911, "band_gap_with_spin_orbit_eV": 0.0, "states_at_fermi_level_with_spin_orbit_per_eV_per_atom": 0.09, "dimensions_of_bonding": 3, "is_polar": false, "nearest_neighbours_Å": {"Pt–O": 1.97, "Cs–O": 2.86}, "neighbours": {"Cs": "6 O at 2.86 to 3.22 Å [1 more O at 3.87 Å]", "Pt1": "6 O (4 at 1.98 and 2 at 2.04 Å) [PtO₆ octahedron, angles 80 to 100°]", "Pt2": "6 O (2 at 1.97, 2 at 1.98 and 2 at 2.08 Å) [PtO₆ octahedron, angles 78 to 102°]", "O1": "3 Pt (1 at 2.04 and 2 at 2.08 Å) and 1 Cs at 3.00 Å", "O2": "2 Pt at 1.97 Å (102° apart) and 1 Cs at 2.86 Å", "O3": "2 Pt at 1.98 Å (103° apart) and 2 Cs at 2.88 and 3.22 Å"}, "shortest_distances_of_other_pairs_Å": {"Pt–Pt": 3.05, "Cs–Cs": 3.85}, "lowest_mixture_of_other_formulas": [{"formula": "CsPtO3", "space_group": "P6_3/mmc", "share_of_atoms": 0.769, "formation_energy_eV_per_atom": -0.961, "structure_is_from": "Alexandria"}, {"formula": "PtO2", "space_group": "Pnnm", "share_of_atoms": 0.231, "formation_energy_eV_per_atom": -0.625, "structure_is_from": "the Materials Project"}], "energy_above_that_mixture_meV_per_atom": -2}, "structure": {"cell": {"a": 14.183, "b": 6.243, "c": 5.319, "beta": 107.57}, "sites": [["Cs", "4i", 0.2711, 0, 0.8126], ["Pt", "2a", 0, 0, 0], ["Pt", "4h", 0, 0.2554, 0.5], ["O", "4i", 0.074, 0, 0.3944], ["O", "4i", 0.4209, 0, 0.5535], ["O", "8j", 0.0751, 0.2224, 0.8772]], "relaxed_in": "r²SCAN", "before_relaxation": {"source": "a calculated one from the Alexandria database", "space_group": "C2/m", "cell": {"a": 14.296, "b": 6.361, "c": 5.412, "beta": 108.14}, "sites": [["Cs", "4i", 0.2743, 0, 0.8137], ["Pt", "2a", 0, 0, 0], ["Pt", "4h", 0, 0.255, 0.5], ["O", "4i", 0.0742, 0, 0.3963], ["O", "4i", 0.4203, 0, 0.5495], ["O", "8j", 0.0758, 0.2202, 0.8779]]}}, "notes_on_the_results": {"notes": ["The states at the Fermi level are averaged over about 0.1 eV. Its bands overlap so little that this average may be what gives it most of them, so they and the Sommerfeld coefficient are only rough.", "Through its 6 O, each Pt shares edges with 4 Pt. That count leaves out Cs.", "The relaxed crystal is itself among the listed phases, one from Alexandria.", "The magnetic order is undecided, since the lowest states are too close to rank with confidence.", "Any gap is under 0.05 eV, as the valence and conduction bands touch or nearly do. They are at most 0.01 eV apart.", "With spin–orbit coupling any gap is at most 0.04 eV."]}, "run_times": {"relaxation_and_ground_state": ["The learned potential PET-MAD, first guess at the structure, which DFT may not use (13 atoms): 16 s on 4 vCPUs (AMD EPYC).", "Our DFT code, r²SCAN single point, 5 runs (13 atoms): from 14 s (84 k-points, light settings) to 29 s (84 k-points, spin-polarised, light settings) on 4 vCPUs, summing to 1.8 min.", "Our DFT code, r²SCAN single point, 18 runs (spin-polarised): from 5 s (13 atoms, 96 k-points, light settings) to 73 s (26 atoms, 200 k-points) on 16 vCPUs, summing to 4.6 min.", "Our DFT code, r²SCAN relaxation (13 atoms, 160 k-points, spin-polarised, 6 steps): 13 s on 16 vCPUs (AMD EPYC).", "Our DFT code, r²SCAN single point with band energies, 2 runs (26 atoms, 200 k-points, spin-polarised): 35 s (bands at 10 k-points) and 58 s (bands at 166 k-points) on 16 vCPUs (AMD EPYC).", "Our DFT code, r²SCAN single point with density of states (26 atoms, 60 k-points, 480-point k-mesh for the density of states, spin-polarised): 44 s on 16 vCPUs (AMD EPYC).", "Our DFT code, r²SCAN+SOC single point with density of states (26 atoms, 60 k-points, 480-point k-mesh for the density of states): 16 min on 16 vCPUs (AMD EPYC).", "Our DFT code, r²SCAN+SOC single point with band energies (26 atoms, 60 k-points, bands at 15 k-points): 52 s on 16 vCPUs (AMD EPYC).", "Together these used 6.6 vCPU-hours."]}}